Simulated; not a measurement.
{"formula": "Sr3Zn2In3", "space_group": "Cmcm", "property": "optical response and colour of a metal", "method": {"name": "r²SCAN", "program": "dft", "known_error": "In our tests on 21 metals, its reflectance near 633 nm missed the measured one by 4 percentage points in the median, but by 19 to 28 in copper, TiN and AuAl₂, and in an earlier test by 38 in VN."}, "notes": ["The spectrum is that of independent particles, without local fields or spin–orbit coupling. The free electrons' damping isn't calculated, but taken as 0.1 eV. The transitions between bands are smeared by 0.1 eV, and their lifetimes, which would smooth peaks and dips, are left out.", "A reflectance is a flat surface's at normal incidence, and the colour is that of its mirror reflection in daylight. They and ε are means over polarisations. The film is free-standing and has that mean ε, and the sunlight is AM1.5G. The sphere is far smaller than the wavelength, and a value for a range is a mean over photon energy. The dip is the lowest clear local minimum from 390 to 750 nm, and its place is only rough.", "The lowest plasmon is taken as the first energy at which ε₁ rises through zero with an ε₂ under 2, or under 5 if that zero is sharp. The strongest peak of energy loss can lie far higher. Over 8 eV ε₁ often grazes zero, so the plasmon can be many eV wide, and another zero could have counted. Its energy hasn't been tested against measurement."], "structure": {"cell": {"a": 4.803, "b": 11.713, "c": 16.413}, "sites": [["Sr", "4c", 0, 0.1222, 0.25], ["Sr", "8f", 0, 0.4072, 0.1067], ["Zn", "8f", 0, 0.297, 0.6004], ["In", "4c", 0, 0.8274, 0.25], ["In", "8f", 0, 0.1218, 0.0383]], "relaxed_in": "r²SCAN", "starting_structure": "a calculated one from the Alexandria database"}, "values": {"unscreened_plasma_energy_of_free_electrons_eV": 3.06, "least_unscreened_plasma_energy_over_polarisations_eV": 2.26, "polarisation_of_plasmon_and_onset": "along a", "lowest_plasmon_eV": 10.81, "interband_onset_eV": null, "reflectance_percent": {"450 nm": 50, "550 nm": 58, "633 nm": 57, "650 nm": 58}, "permittivity_at_633_nm": {"ε1": -4.0, "ε2": 17}, "dip_in_reflectance": {"wavelength_nm": 460, "reflectance_percent": 50}, "interband_ε2": {"0.5 eV": 51, "0.75 eV": 29, "1 eV": 19, "1.25 eV": 25, "1.5 eV": 26, "2 eV": 17, "3 eV": 12, "5 eV": 3.9}, "plasmonic_quality_−ε1/ε2_at_633_nm": 0.23, "colour_CIELAB": {"L*": 80, "a*": -1, "b*": 6, "C*": 6}, "sunlight_absorbed_by_an_opaque_piece_percent": 42, "daylight_through_a_10_nm_film_percent": 28, "width_of_hyperbolic_range_eV": 0.0, "absorption_of_a_small_sphere_in_water_um2_per_um3": {"400 to 700 nm": 20, "700 to 1350 nm": 5.7}, "mean_interband_ε2_from_800_to_2500_nm": 28}, "ground_state": {"method": "r²SCAN", "program": "dft", "energy_above_hull_meV_per_atom": 23, "magnetic_order": "none"}, "notes_on_the_results": {"notes": ["The free electrons' plasma energy is 3.06 eV (3.9 along a, 2.3 along b and 2.7 along c). The plasmon is given for light polarised along a, where the crystal conducts best. That polarisation's ε₁ first rises through zero at 1.11 eV, but with an ε₂ of 19 that is too damped to count as a plasmon. The lowest zero that is sharp, or has little loss, is the plasmon at 10.81 eV.", "Up to 8 eV, the mean ε₂ of the transitions between bands has a local peak of 27 at 1.4 eV. For light polarised along a, the ε₂ of the transitions between bands is already over 1 at 0.3 eV, the lowest energy that is looked at, so no onset is given. A clear window, in which it stays under 1 just above the plasmon, is looked for only where the plasmon lies under 5 eV.", "At 633 nm, depending on the polarisation, it reflects 52% along a, 56% along b and 62% along c, a contrast of 9 points by the unrounded values.", "The absorption of a small sphere of it in water has no strong, clear peak between 0.5 and 5 eV, but rises to 122 μm² per μm³ by 5 eV. The sphere's plasmon needs ε₁ near −3.5 and a small ε₂.", "From 0.49 eV to 1.10 eV, ε₁ is negative for one polarisation and positive for another, and that is the widest of several such stretches. But to count as hyperbolic it has to be larger in size than ε₂ in both, and no such range is 0.05 eV wide. Within that stretch it comes nearest at 1.03 eV, where ε is −5.0 + 17i along a, 6.5 + 23i along b and 3.0 + 20i along c."]}, "run_times": {"this_property": ["r²SCAN single point with independent-particle optics (16 atoms, 180 k-points, 251 bands, k·p interpolation between the k-points): 97 s on 16 vCPUs (AMD EPYC)."]}}